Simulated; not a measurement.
{"formula": "C13H11N3O2S", "space_group": "P-1", "property": "refractive index and optical absorption", "method": {"name": "r²SCAN+rVV10 by independent particles, moved to HSE06's gap, without excitons, local fields, phonons or spin–orbit coupling", "program": "dft", "known_error": "In our tests on three crystals of molecules or rare-gas atoms the refractive index was 6 to 9% too high, partly because their relaxed cells are denser than the measured ones."}, "notes": ["Local fields, which are strong in a molecule or a molecular ion, would lower the index most along its bonds, and can halve the birefringence, though they hardly changed a carbonate's.", "The onsets rest on HSE06's gap, which is too narrow in such crystals, and leave out excitons, which lower a real edge and so take back much of that error, or reverse it. In our two tests, that gap lay 0.3 and 0.4 eV above the measured edge of absorption.", "Coordinates of k are in the reciprocal axes of the conventional cell.", "The remaining notes are on the crystal's structure and ground state.", "In a crystal of molecules, the gap in r²SCAN+rVV10 was typically 35 to 45% narrower than by G₀W₀ in our tests."], "structure": {"cell": {"a": 7.138, "b": 9.126, "c": 9.802, "alpha": 99.21, "beta": 104.93, "gamma": 101.73}, "sites": [["C", "2i", 0.0587, 0.0889, 0.2484], ["C", "2i", 0.0673, 0.3024, 0.4895], ["C", "2i", 0.0853, 0.8344, 0.5614], ["C", "2i", 0.0881, 0.9392, 0.6832], ["C", "2i", 0.1719, 0.6219, 0.9006], ["C", "2i", 0.2098, 0.2251, 0.3025], ["C", "2i", 0.2009, 0.4873, 0.9433], ["C", "2i", 0.2144, 0.3335, 0.4219], ["C", "2i", 0.2402, 0.8668, 0.485], ["C", "2i", 0.256, 0.7575, 0.0043], ["C", "2i", 0.3124, 0.4914, 0.0853], ["C", "2i", 0.3656, 0.7597, 0.1466], ["C", "2i", 0.3973, 0.6278, 0.1906], ["H", "2i", 0.0566, 0.0047, 0.1562], ["H", "2i", 0.0731, 0.3839, 0.585], ["H", "2i", 0.0902, 0.6193, 0.7902], ["H", "2i", 0.1715, 0.8293, 0.368], ["H", "2i", 0.2044, 0.0462, 0.7247], ["H", "2i", 0.2419, 0.8656, 0.9764], ["H", "2i", 0.3318, 0.4393, 0.4627], ["H", "2i", 0.3164, 0.9888, 0.5124], ["H", "2i", 0.3528, 0.8029, 0.5152], ["H", "2i", 0.4282, 0.8696, 0.2231], ["H", "2i", 0.4858, 0.6308, 0.2992], ["O", "2i", 0.426, 0.1157, 0.1556], ["O", "2i", 0.4332, 0.6218, 0.6818], ["N", "2i", 0.1364, 0.3371, 0.8658], ["N", "2i", 0.1985, 0.2498, 0.9477], ["N", "2i", 0.3101, 0.34, 0.0825], ["S", "2i", 0.4009, 0.2585, 0.2218]], "relaxed_in": "r²SCAN+rVV10", "starting_structure": "a measured one from the Crystallography Open Database"}, "values": {"refractive_index_at_long_wavelengths": 1.82, "electronic_permittivity": 3.3, "refractive_index_at_589_nm": 1.87, "refractive_index_at_589_nm_by_polarisation": {"at 13° from a": 1.74, "at 16° from c": 1.87, "at 32° from b": 2.0}, "birefringence_at_long_wavelengths": 0.233, "birefringence_at_589_nm": 0.262, "abbe_number": 19, "onset_of_direct_absorption_at_1_per_μm_eV": 4.1, "onset_above_band_gap_eV": 0.08, "onset_of_direct_absorption_at_10_per_μm_eV": 4.33, "direct_absorption_at_589_nm_per_μm": 0, "efficiency_of_an_ideal_solar_cell_0.5_μm_thick_by_direct_absorption_percent": 0.0}, "ground_state": {"method": "r²SCAN+rVV10", "program": "dft", "energy_above_hull_meV_per_atom": 292, "magnetic_order": "none"}, "notes_on_the_results": {"notes": ["Every transition is moved up by 0.75 eV, which makes the least direct gap 4.09 eV, as in HSE06. The band gap in HSE06 is 4.01 eV, and without phonons nothing is absorbed between the two.", "The transition across r²SCAN+rVV10's least direct gap, at the zone-boundary point k = (0.5, 0, 0), is forbidden or nearly so: its Kane energy 2|p|²/m is under 0.01 eV. The first transition at that point whose mean Kane energy is 1 eV or more lies 0.36 eV higher.", "Some polarisation reaches 1 per μm at 4.09 eV, and at 4.42 eV all of them do, a spread of 0.34 eV. The first polarisation lies at 7° from c and the last at 12° from a, 74° apart.", "Up to 11 eV, the mean ε₂, smoothed by 0.1 eV, has peaks of 2.7 at 4.5 eV, 4.8 at 5.0 eV, 4.0 at 6.1 eV and 1.3 at 8.7 eV."]}, "run_times": {"this_property": ["HSE06 single point with band energies (60 atoms, 12 k-points, bands at 7 k-points): 20 s on 16 vCPUs (AMD EPYC).", "r²SCAN+rVV10 single point with independent-particle optics (60 atoms, 36 k-points, 240 bands, k·p interpolation between the k-points): 52 s on 16 vCPUs (Intel Xeon).", "r²SCAN+rVV10 single point with independent-particle optics (60 atoms, 36 k-points, 1 k-point for the optics, 84 empty bands): 34 s on 16 vCPUs (Intel Xeon).", "Together these used 28 vCPU-minutes."]}}